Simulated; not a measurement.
{"formula": "Cu3Mn2F12·12H2O", "space_group": "P-1", "property": "magnetic ordering temperature, exchange couplings and magnons", "method": {"name": "r²SCAN+U (U = 3 eV on Cu and 1.7 eV on Mn) fit to collinear orders' energies, with a classical Monte Carlo", "program": "The DFT code and UppASD 6.0.2", "known_error": "On oxides and fluorides with a U it was mostly too low, and came within a quarter of the measured ordering temperature for 7 of 9 in our first test but only 1 of 11 in a second, where it gave 0.1 to 2 times the measured one, and it was far too high for a ferromagnetic iodide."}, "notes": ["These values belong to the calculated collinear order, which may well not be the real one, and another order would have others.", "The couplings are from the energies of collinear orders, with the relaxed crystal held. 11 runs were made, in cells of up to 53 atoms. The k-meshes have 27 points.", "Without a U, this fit gave KCuF₃ five times its measured temperature, so with spins on Cu its temperatures may be far too high.", "The model leaves out anisotropy, which can hold a collinear order against a small gain.", "The Curie–Weiss temperature is much rougher than an ordering temperature, and can have the wrong sign where couplings compete.", "A coupling's neighbours are the number of such pairs that an atom of its first site has, on average.", "With a U the couplings and magnons may still be too strong. Classical spins order too low, which can hide that in the temperature.", "An element's sites are numbered as they come in the structure.", "The remaining notes are on the crystal's structure and ground state.", "In our tests on ten oxides and oxychlorides of divalent Cu, the gap in r²SCAN with a U missed measured ones by 0.4 eV on average, and was from 1.0 too narrow to 0.4 too wide.", "r²SCAN+U can choose the wrong magnetic order, or give one to a crystal that really has none.", "Where Cu is beyond divalent, the gap and the moments can be false: r²SCAN with a U gave both to LaCuO₃, whose films are paramagnetic metals (Wang et al., arXiv:2504.07369, 2025)."], "caution": "Some of these results are doubtful; see the notes after them.", "structure": {"cell": {"a": 7.49, "b": 7.492, "c": 8.068, "alpha": 89.55, "beta": 87.94, "gamma": 87.23}, "sites": [["Cu", "1a", 0, 0, 0], ["Cu", "1e", 0.5, 0.5, 0], ["Cu", "1f", 0.5, 0, 0.5], ["Mn", "1d", 0.5, 0, 0], ["Mn", "1g", 0, 0.5, 0.5], ["O", "2i", 0.0273, 0.24, 0.0983], ["O", "2i", 0.0754, 0.0956, 0.7833], ["O", "2i", 0.2483, 0.9626, 0.4497], ["O", "2i", 0.2538, 0.5087, 0.9108], ["O", "2i", 0.4255, 0.596, 0.2158], ["O", "2i", 0.4804, 0.2453, 0.4149], ["H", "2i", 0.0163, 0.2103, 0.754], ["H", "2i", 0.026, 0.2342, 0.2231], ["H", "2i", 0.1395, 0.2907, 0.0626], ["H", "2i", 0.2067, 0.1074, 0.7719], ["H", "2i", 0.167, 0.0682, 0.4358], ["H", "2i", 0.1787, 0.8784, 0.5153], ["H", "2i", 0.1691, 0.6105, 0.9322], ["H", "2i", 0.2555, 0.492, 0.7901], ["H", "2i", 0.2966, 0.6035, 0.2444], ["H", "2i", 0.3955, 0.3289, 0.4726], ["H", "2i", 0.4522, 0.2477, 0.2968], ["H", "2i", 0.4717, 0.7163, 0.2303], ["F", "2i", 0.0109, 0.2359, 0.4088], ["F", "2i", 0.088, 0.5867, 0.2939], ["F", "2i", 0.2284, 0.4586, 0.5766], ["F", "2i", 0.282, 0.9047, 0.0333], ["F", "2i", 0.4121, 0.2207, 0.0987], ["F", "2i", 0.4195, 0.1035, 0.7664]], "relaxed_in": "r²SCAN+U (U = 3 eV on Cu and 1.7 eV on Mn)", "starting_structure": "a measured one from the Crystallography Open Database"}, "values": {"curie_temperature_K": null, "mean_field_temperature_K": null, "curie_weiss_temperature_K": -3.4, "model_keeps_the_order": false, "magnon_bandwidth_meV": null, "mean_spins_with_what_they_induce_μB": {"Cu1": 1.0, "Cu2": 1.0, "Cu3": 1.0, "Mn1": 4.0, "Mn2": 4.0}, "chief_couplings": [{"pair": "Cu1–Mn1", "distance_Å": 3.75, "neighbours": 2, "spins": "opposed", "J_meV": -1.31}, {"pair": "Cu2–Mn1", "distance_Å": 3.75, "neighbours": 2, "spins": "opposed", "J_meV": -0.25}, {"pair": "Cu3–Mn1", "distance_Å": 4.03, "neighbours": 2, "spins": "opposed", "J_meV": 0.28}, {"pair": "Cu1–Cu2", "distance_Å": 5.17, "neighbours": 2, "spins": "parallel", "J_meV": -0.13}, {"pair": "Cu3–Mn2", "distance_Å": 5.17, "neighbours": 2, "spins": "opposed", "J_meV": -0.4}, {"pair": "Cu2–Mn2", "distance_Å": 5.4, "neighbours": 2, "spins": "opposed", "J_meV": -0.21}]}, "ground_state": {"method": "r²SCAN+U", "program": "dft", "energy_above_hull_meV_per_atom": 0, "magnetic_order": "ferrimagnetic", "kind_of_order_is_decided_in_this_method": false}, "notes_on_the_results": {"notes": ["They are fitted to E = −Σ J e·e over pairs of unit vectors, so a positive J favours parallel spins. There are 7 couplings, out to 5.4 Å, which take in those of longer bonds. Of the couplings, 1 is too small to tell from none, and taken as none. The fit misses the energies by 0.01 meV per spin, where those energies span 1.6 meV per spin. One of the orders lies 0.12 meV per spin below the calculated order.", "All of one atom's couplings add up to: Cu1 +2.36, Cu2 +0.67, Cu3 +0.23, Mn1 +2.55, Mn2 +1.22 meV. In such a sum each counts as positive where it favours this order. In the model, parallel spins lie 1.5 meV per spin above this order, with the structure held.", "Cooled in UppASD, the model ends in a spiral or canted state, 0.13 meV per spin below this order. That gain is 16.0% of the cooled state's energy. In that state the Cu2–Mn1 pairs at 3.75 Å that are opposed in this order have a mean cosine of +0.17, and the Cu3–Mn1 pairs at 4.03 Å that are opposed in this order have a mean cosine of +0.90.", "In a classical Monte Carlo (UppASD) the cooled state orders at 3.1 K, against 10 K in mean field. Since that state isn't the collinear order that was calculated, neither of its temperatures is given as a value. In a ferrimagnet the Curie–Weiss temperature describes only the susceptibility far above the transition, and says little about the transition itself.", "With the same couplings, quantum spins that all had one S would have mean-field and Curie–Weiss temperatures (S + 1)/S times as large as these classical ones. But the model's moments differ in size, and if the real spins do too, no such factor holds.", "The remaining notes are on the crystal's structure and ground state.", "The magnetic order is undecided, since the lowest states are too close to rank with confidence.", "The gap depends on the order: in r²SCAN+U and on the same k-points, another state, with opposed spins and no net moment, has a gap that is 0.13 eV wider."]}, "run_times": {"this_property": ["r²SCAN+U single point, 11 runs (53 atoms, 3×3×3 k-mesh, spin-polarised): 17 to 22 s each on 16 vCPUs (AMD EPYC), summing to 3.5 min.", "UppASD, classical Heisenberg Monte Carlo temperature scan with the model's ground state (5 spins and 12 couplings per cell, supercells of some thousands of spins): 62 s on 16 vCPUs (AMD EPYC).", "Together these used 73 vCPU-minutes."]}}